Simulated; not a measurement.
{"material": "amorphous Si₃₈Al₃₁Hf₃₁ oxide", "family": "amorphous high-κ oxides", "design": {"base": "Hf", "second": "Si", "second_percent": 38, "third": "Al", "third_percent": 31, "fourth": null, "fourth_percent": 0, "nitrogen": 0}, "nominal_atomic_percent": {"Al": 10.9, "Hf": 10.9, "O": 64.85, "Si": 13.36}, "method": "One cell of this glass, which learned potentials quenched from the melt and DFT then relaxed. One cell's values scatter about the glass's. Springs kept the hot anions from pairing. So fast a quench leaves more disorder than a real glass has, and the composition may really crystallise or unmix. VASP then calculated the cells in r²SCAN+rVV10 at one k-point, without spin. A cell counts as relaxed if no force is over 0.15 eV/Å. A learned potential proposes how the ions follow a strain or a field, and directions in which it slides are pinned. That can leave one cell's modulus a fifth too high. The moduli are Voigt's averages, an upper bound. Neighbours are counted within 1.32 times the cation's usual distance to its three nearest anions, and their means are over the cations. The mean bond length averages each kind of bond's median. The formation energy is from the elements' crystals and molecules, whose runs had their own cutoff and k-meshes, with no correction. The electrons' responses are plain r²SCAN's. The spectrum is of independent electrons on a finer mesh, with the empty bands raised by HSE06's shift. Tauc's line is fitted where α is 30,000 to 200,000 per cm, and no gap is given where it ends well below the cells' lowest transitions. The index is at 633 nm, from ε∞ in a finite field, with that spectrum's dispersion.", "check_against_measurements": {"summary": "Against measurements on dense films and bulk glasses of oxides and oxynitrides, this method's mean error, and its root-mean-square error in a change, were: density 1% low and 5% (45 cases); Young's modulus 18% low and 21% (29 cases); index 1% high and 3% (34 cases); dielectric constant κ 3% low and 37% (76 cases); Tauc gap 13% low and 23% (31 cases, and 1 with no value). Over amorphous materials of all sorts, they were 1% high and 2% for 50 bond lengths, and 1% high and 13% for 53 coordination numbers. No formation energy or thermal conductivity was compared.", "properties": {"density": {"bar": "met", "least_change_taken_as_resolved": "12%"}, "Young's modulus": {"bar": "missed, with an error in a change of 21% (23% among films), against a bar of 11% and 64% for predicting no change", "least_change_taken_as_resolved": "26%"}, "refractive index": {"bar": "missed, with an error in a change of 4.1% among films, against a bar of 3.5% and 19% for predicting no change", "least_change_taken_as_resolved": "7%"}, "dielectric constant κ": {"bar": "missed, with an error in a change of 37% (45% among films), against a bar of 15% and 90% for predicting no change", "least_change_taken_as_resolved": "57%"}, "Tauc gap": {"bar": "missed, with an error in a change of 23%, against a bar of 9% and 39% for predicting no change", "least_change_taken_as_resolved": "26%"}, "mean bond length": {"bar": "missed, with an error in a change of 2.7% among films, against a bar of 2% and 22% for predicting no change", "least_change_taken_as_resolved": "4%"}, "mean coordination number": {"bar": "missed, with an error in a change of 13% (15% among films), against a bar of 10% and 69% for predicting no change", "least_change_taken_as_resolved": "17%"}}}, "atoms_in_the_cell": {"Al": 10, "Hf": 11, "O": 65, "Si": 14}, "density_g_per_cm3": 4.431, "youngs_modulus_gpa": 85.739, "mean_coordination": 4.714, "mean_bond_length_angstrom": 1.855, "formation_energy_ev_per_atom": -3.214, "bulk_modulus_gpa": 64.406, "shear_modulus_gpa": 33.541, "failures": [], "structure_from_the_learned_potential": {"cubic_cell_side_angstrom": 11.133, "positions_angstrom": {"Al": [[9.169, 8.49, 2.579], [0.578, 2.205, 1.102], [7.27, 2.74, 4.281], [5.768, 2.492, 6.926], [3.697, 0.247, 3.552], [2.314, 9.631, 7.587], [8.126, 7.791, 5.356], [10.6, 4.432, 2.078], [3.84, 4.018, 8.004], [11.073, 7.255, 3.842]], "Hf": [[1.931, 4.793, 10.522], [6.833, 10.327, 3.248], [1.596, 6.609, 7.481], [6.828, 5.299, 7.328], [9.61, 1.046, 3.525], [1.286, 9.42, 1.823], [10.938, 9.734, 5.901], [10.303, 2.36, 6.125], [5.701, 10.288, 6.318], [11.037, 1.886, 9.058], [2.617, 1.11, 6.733]], "O": [[8.004, 9.98, 8.744], [9.281, 7.509, 4.074], [1.472, 10.655, 6.304], [9.219, 10.396, 11.017], [6.957, 3.228, 2.64], [3.005, 3.636, 9.448], [0.454, 8.9, 4.306], [3.239, 8.03, 7.698], [6.311, 0.852, 6.888], [6.545, 3.478, 5.709], [1.566, 10.223, 0.053], [10.996, 4.225, 5.922], [4.031, 7.888, 10.148], [9.87, 0.249, 5.462], [1.506, 6.318, 9.397], [5.071, 10.61, 4.412], [10.021, 8.534, 9.324], [9.507, 2.148, 7.873], [7.894, 3.632, 0.201], [2.942, 5.24, 7.138], [10.803, 8.056, 2.104], [5.915, 10.549, 1.501], [0.088, 5.444, 3.412], [0.984, 2.037, 7.318], [9.274, 5.6, 10.247], [8.328, 1.238, 1.504], [10.551, 11.033, 8.769], [11.051, 3.979, 9.172], [0.847, 8.565, 7.372], [5.697, 8.894, 8.208], [8.522, 4.593, 7.995], [2.371, 11.035, 8.81], [7.502, 8.311, 2.025], [3.828, 10.501, 6.865], [1.016, 6.461, 5.337], [5.08, 7.583, 1.338], [10.788, 0.279, 1.79], [10.409, 6.287, 7.971], [1.948, 3.875, 4.346], [7.227, 6.418, 5.807], [9.238, 5.392, 1.693], [10.373, 2.72, 2.356], [1.512, 1.621, 10.661], [8.897, 10.168, 3.079], [8.995, 2.721, 4.642], [5.645, 3.824, 8.099], [7.401, 0.947, 3.963], [7.911, 7.364, 8.403], [2.514, 10.292, 2.983], [3.986, 2.5, 6.997], [0.377, 1.724, 4.477], [2.912, 1.433, 4.681], [0.667, 4.051, 0.805], [6.045, 1.842, 0.422], [7.069, 6.141, 0.465], [7.072, 9.192, 5.124], [9.398, 8.364, 6.603], [2.484, 7.964, 1.301], [10.202, 1.796, 10.955], [5.353, 6.367, 8.31], [3.926, 0.361, 10.987], [1.867, 2.062, 2.3], [4.426, 1.268, 2.382], [3.37, 5.704, 0.381], [6.8, 8.487, 10.599]], "Si": [[9.82, 4.967, 8.869], [4.526, 7.683, 8.637], [1.754, 2.319, 3.851], [3.695, 7.267, 0.523], [7.106, 8.67, 9.058], [0.797, 4.912, 4.833], [9.601, 0.593, 0.697], [6.605, 7.631, 0.848], [7.255, 2.551, 1.223], [9.507, 10.071, 9.45], [8.358, 5.178, 0.39], [5.025, 0.71, 1.014], [2.397, 0.244, 10.436], [9.533, 7.651, 8.073]]}}, "structure_relaxed_by_dft": {"cubic_cell_side_angstrom": 11.117, "positions_angstrom": {"Al": [[9.147, 8.473, 2.56], [0.575, 2.208, 1.102], [7.268, 2.748, 4.274], [5.774, 2.499, 6.92], [3.703, 0.264, 3.556], [2.302, 9.626, 7.576], [8.117, 7.782, 5.349], [10.566, 4.42, 2.077], [3.834, 4.026, 7.97], [11.057, 7.241, 3.806]], "Hf": [[1.908, 4.764, 10.487], [6.823, 10.306, 3.253], [1.588, 6.608, 7.464], [6.821, 5.294, 7.322], [9.6, 1.039, 3.526], [1.266, 9.417, 1.859], [10.939, 9.702, 5.862], [10.29, 2.345, 6.128], [5.698, 10.27, 6.318], [11.047, 1.869, 9.049], [2.635, 1.11, 6.736]], "O": [[7.997, 9.96, 8.731], [9.274, 7.514, 4.069], [1.466, 10.65, 6.284], [9.216, 10.363, 11.005], [6.965, 3.225, 2.63], [2.985, 3.615, 9.398], [0.482, 8.897, 4.239], [3.22, 8.026, 7.69], [6.305, 0.856, 6.873], [6.549, 3.49, 5.704], [1.549, 10.213, 0.076], [10.98, 4.225, 5.934], [4.003, 7.888, 10.142], [9.874, 0.246, 5.461], [1.515, 6.311, 9.379], [5.072, 10.615, 4.416], [10.008, 8.505, 9.313], [9.503, 2.147, 7.89], [7.906, 3.618, 0.192], [2.931, 5.238, 7.096], [10.77, 8.026, 2.071], [5.897, 10.523, 1.507], [0.078, 5.429, 3.408], [0.988, 2.029, 7.302], [9.276, 5.598, 10.236], [8.32, 1.225, 1.497], [10.549, 11.008, 8.755], [11.061, 3.975, 9.173], [0.832, 8.564, 7.354], [5.683, 8.879, 8.197], [8.517, 4.577, 7.986], [2.349, 11.03, 8.804], [7.478, 8.288, 2.026], [3.826, 10.484, 6.877], [0.998, 6.474, 5.324], [5.055, 7.553, 1.339], [10.783, 0.263, 1.802], [10.404, 6.269, 7.954], [1.948, 3.881, 4.354], [7.223, 6.413, 5.807], [9.207, 5.392, 1.703], [10.345, 2.708, 2.348], [1.518, 1.63, 10.659], [8.887, 10.148, 3.071], [8.989, 2.719, 4.644], [5.639, 3.821, 8.102], [7.4, 0.951, 3.951], [7.897, 7.34, 8.395], [2.516, 10.307, 2.984], [3.992, 2.519, 6.948], [0.37, 1.738, 4.461], [2.904, 1.434, 4.68], [0.644, 4.05, 0.803], [6.044, 1.829, 0.417], [7.047, 6.125, 0.439], [7.063, 9.18, 5.127], [9.39, 8.348, 6.588], [2.46, 7.958, 1.324], [10.201, 1.777, 10.941], [5.325, 6.357, 8.297], [3.92, 0.353, 10.973], [1.866, 2.081, 2.294], [4.427, 1.285, 2.38], [3.33, 5.691, 0.374], [6.78, 8.477, 10.588]], "Si": [[9.818, 4.951, 8.859], [4.504, 7.676, 8.633], [1.758, 2.329, 3.848], [3.662, 7.254, 0.531], [7.092, 8.651, 9.047], [0.791, 4.916, 4.835], [9.596, 0.577, 0.701], [6.577, 7.611, 0.848], [7.256, 2.541, 1.215], [9.502, 10.046, 9.436], [8.344, 5.172, 0.385], [5.02, 0.705, 1.015], [2.388, 0.24, 10.435], [9.52, 7.63, 8.056]]}}, "run_times": ["melt and quench on the learned potential PET-MAD-S 1.6 (with VASP's single points, to correct its pressure), 6 runs (97 to 102 atoms): 5,695 to 6,499 s each on 4 vCPUs (AMD EPYC).", "r²SCAN+rVV10 relaxation in VASP, 6 runs (97 to 102 atoms): 207 to 521 s each on 16 vCPUs (AMD EPYC, Intel Xeon).", "r²SCAN response to a field in VASP, 4 runs (97 to 102 atoms): 1,545 to 1,936 s each on 16 vCPUs (AMD EPYC).", "r²SCAN+rVV10 force constants in VASP, 4 runs (97 to 102 atoms): 417 to 661 s each on 16 vCPUs (AMD EPYC, Intel Xeon).", "r²SCAN+rVV10 elastic constants in VASP, 5 runs (97 to 102 atoms): 753 to 1,512 s each on 16 vCPUs (AMD EPYC, Intel Xeon).", "HSE06 levels in VASP, 4 runs (97 to 102 atoms): 109 to 241 s each on 16 vCPUs (AMD EPYC, Intel Xeon).", "r²SCAN optical spectrum in VASP, 4 runs (97 to 102 atoms): 536 to 916 s each on 16 vCPUs (AMD EPYC).", "r²SCAN+rVV10 elastic constants in VASP, with no result: 1,730 s on 16 vCPUs (AMD EPYC)."]}